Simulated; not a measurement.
{"formula": "Au3SbS3", "space_group": "R3c", "property": "point defect", "of": {"defect": "Cl on S's site"}, "method": {"name": "HSE06 supercell at one k-point, with the atoms held where r²SCAN left them after a search in PBEsol, and corrected for its size", "program": "VASP 6.6.1, with our DFT code for the band gap and the permittivities, and pydefect 0.10.1 for the correction"}, "notes": ["Charges from +3 to −1 were calculated, in a supercell of 56 atoms whose images lie 11.0 Å apart. There, at one mean-value k-point, away from Γ, VASP relaxed 16 defect structures with PBEsol, and then, with r²SCAN, the best at each charge that the defect held. A relaxation stops, often at its first step in the second functional, once it is predicted to gain under 4 meV more in the first or 8 meV in the second, and that gain is counted. One that runs out of steps may have up to 50 meV left. The size correction (after Kumagai and Oba) uses a static permittivity of 11.7 to 12.6 by axis.", "Only the nearest neighbours are listed, so longer bonds may be left out.", "The remaining notes are on the crystal's structure and ground state.", "The gap in r²SCAN is typically 20 to 30% too narrow, by our tests."], "caution": "The crystal's structure or ground state is in some doubt; see the notes after the results.", "values": {"host_band_gap_eV": 2.01, "stable_charges": [1, 0, -1], "transition_levels": [{"charges": "+1/0", "above_valence_band_eV": 1.23, "below_conduction_band_eV": 0.78}, {"charges": "0/-1", "above_valence_band_eV": 1.75, "below_conduction_band_eV": 0.25}]}, "structure": {"cell": {"a": 10.952, "c": 9.267}, "sites": [["Au", "18b", 0.0628, 0.281, 0], ["Sb", "6a", 0, 0, 0.3147], ["S", "18b", 0.2102, 0.4445, 0.831]], "relaxed_in": "r²SCAN", "starting_structure": "a guess, made by putting other elements into another crystal's structure, and relaxing or resizing it with learned potentials"}, "ground_state": {"method": "r²SCAN", "program": "our DFT code", "energy_above_hull_meV_per_atom": 3, "magnetic_order": "none"}, "notes_on_the_results": {"notes": ["VASP then ran HSE06 on three of the defect's structures and on the perfect cell, with the atoms held. Those are the states that were stable in r²SCAN or might become so, and the hybrid hasn't tested any other charge. The valence-band top is the perfect cell's highest level, moved by r²SCAN's step from its k-point to the true top, and the gap of 2.0 eV is HSE06's by our DFT code. These values leave out spin–orbit coupling, which narrows the ground state's gap by 0.09 eV.", "As the Fermi level rises through the gap, the defect's charge goes from +1 to 0, then −1. (+1/0) lies 1.23 eV above the valence-band top and 0.78 eV below the conduction-band bottom. (0/−1) lies 1.75 eV above the valence-band top and 0.25 eV below the conduction-band bottom.", "Counting from the valence-band top, the study from r²SCAN's energies, in the same gap, has (+1/0) at 1.26 eV; (0/−1) at 1.72 eV.", "At a charge of +1, it has 2 Au at 2.38 Å, where S had 2 Au at 2.32 Å and 1 Sb at 2.53 Å (of which 1 Sb is now 3.14 Å away), and lies 0.3 Å off the site. At a charge of 0, with one unpaired electron and 66% of the atoms' spin on one Sb and one Au, it has 2 Au at 2.36 Å, where S had 2 Au at 2.32 Å and 1 Sb at 2.53 Å (of which 1 Sb is now 3.27 Å away), and lies 0.4 Å off the site. At a charge of −1, it has 2 Au at 2.35 Å, where S had 2 Au at 2.32 Å and 1 Sb at 2.53 Å (of which 1 Sb is now 3.27 Å away), and lies 0.5 Å off the site.", "The remaining notes are on the crystal's structure and ground state.", "Learned potentials relaxed some other structures of this formula and put them higher, and DFT didn't calculate them, so one may still be lower."], "on_the_method": {"known_error": "Twenty donors' levels were 0.13 eV from measured ones on average, but the eight deeper than 0.1 eV were 0.3 off and the worst 1.2."}}, "run_times": {"this_property": ["Our DFT code, r²SCAN single point (14 atoms, 54 k-points): 14 s on 4 vCPUs (Intel Xeon).", "Our DFT code, HSE06 single point with band energies (14 atoms, 54 k-points, bands at 4 k-points): 2.9 min on 16 vCPUs (Intel Xeon).", "Our DFT code, r²SCAN single point with band energies (14 atoms, 4×4×4 k-mesh, bands at 4 k-points): 12 s on 4 vCPUs (Intel Xeon).", "Our DFT code, r²SCAN DFPT Γ-point phonons, permittivity and Born charges with their ground state (14 atoms, 54 k-points, further k-points of its own for the field's response): 61 s on 16 vCPUs (AMD EPYC).", "pydefect, finite-size charge corrections, 18 runs: 2 to 3 s each on 4 vCPUs (AMD EPYC), summing to 49 s.", "Its runs, timed or not, include those on the perfect crystal, and the semilocal search for the defect's structures."]}}